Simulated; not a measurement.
{"formula": "SrMg3Ga2", "space_group": "C2/m", "property": "Bader charges", "method": {"name": "r²SCAN, with Bader's analysis of the density", "program": "our DFT code", "known_error": "In our tests on over 100 crystals, our DFT code's and VASP's mean charges of an element differed by 0.01 e in the median, and by about 0.3 e at most, in perchlorates, where our DFT code's match a calculation with all the electrons."}, "notes": ["Sites are numbered by element in the order of the structure's list, and are given only where an element's atoms differ by 0.05 e or more.", "A Bader charge is not an oxidation state: in a salt it's usually smaller, and in an alloy it also counts how the atoms share the space.", "Our own script averages the atoms' charges, and gives any maximum of the density on a bond between two like atoms of a non-metal or metalloid to those atoms.", "Electrons between the atoms, as in an electride, count as an atom's unless the density has a maximum there."], "structure": {"cell": {"a": 16.456, "b": 4.539, "c": 8.561, "beta": 115.13}, "sites": [["Sr", "4i", 0.1507, 0, 0.071], ["Mg", "4i", 0.0386, 0, 0.3607], ["Mg", "4i", 0.3188, 0, 0.5529], ["Mg", "4i", 0.4028, 0, 0.3065], ["Ga", "4i", 0.1892, 0, 0.6877], ["Ga", "4i", 0.4809, 0, 0.8457]], "relaxed_in": "r²SCAN", "starting_structure": "a calculated one from the Alexandria database"}, "values": {"mean_charges_e": {"Sr": 1.36, "Mg": 1.3, "Ga": -2.63}, "charges_of_unlike_sites_e": {"Mg1": 1.29, "Mg2": 1.35, "Mg3": 1.26, "Ga1": -3.04, "Ga2": -2.21}, "mean_basin_volumes_Å3": {"Sr": 22.0, "Mg": 9.7, "Ga": 46.8}}, "ground_state": {"method": "r²SCAN", "program": "our DFT code", "energy_above_hull_meV_per_atom": 16, "magnetic_order": "none"}, "run_times": {"this_property": ["Our DFT code, r²SCAN single point with Bader charges (12 atoms, 324 k-points): 21 s on 16 vCPUs (AMD EPYC)."]}}